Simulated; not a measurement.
{"formula": "Bi3SeS3", "space_group": "P2_1/m", "property": "electric field gradients and quadrupole couplings", "method": {"name": "r²SCAN+rVV10", "program": "dft", "known_error": "In our tests on 74 crystals, 83 quadrupole couplings of various elements lay typically 10% from the measured ones, and within 25% four times in five, though small ones can be far off."}, "notes": ["The gradients are for atoms at rest. Vzz is the tensor's principal value of largest size. A coupling is the size of eQVzz/h, for the isotope's tabulated quadrupole moment Q (Stone, IAEA, INDC(NDS)-0833, 2021, and for Bi arXiv:2503.19488). A site's number counts its element's sites in the structure's order. The gradients are calculated with harder PAW data than usual, which can change the gradients at elements other than Bi by about a tenth.", "Spin–orbit coupling is left out, which can move the gradients at and beside Bi. In our tests it moved some heavy elements' by next to nothing, and Bi's in Bi₂Se₃ by over half."], "caution": "Some of these results are doubtful; see the notes after them.", "values": {"sites": {"Bi1": {"Vzz_1e21_V_per_m2": -26.4, "asymmetry": 0.44, "Vzz_axis": "along b", "isotope": "209Bi", "quadrupole_coupling_size_MHz": 270, "highest_NQR_line_MHz": 44.2}, "Bi2": {"Vzz_1e21_V_per_m2": -26.5, "asymmetry": 0.95, "Vzz_axis": "along b", "isotope": "209Bi", "quadrupole_coupling_size_MHz": 270, "highest_NQR_line_MHz": 41.6}, "Bi3": {"Vzz_1e21_V_per_m2": 11.4, "asymmetry": 0.25, "Vzz_axis": "towards a neighbouring Se", "isotope": "209Bi", "quadrupole_coupling_size_MHz": 116, "highest_NQR_line_MHz": 19.2}, "Se": {"Vzz_1e21_V_per_m2": 9.64, "asymmetry": 0.34}, "S1": {"Vzz_1e21_V_per_m2": -9.27, "asymmetry": 0.34, "isotope": "33S", "quadrupole_coupling_size_MHz": 15.6, "highest_NQR_line_MHz": 7.93}, "S2": {"Vzz_1e21_V_per_m2": 3.46, "asymmetry": 0.35, "isotope": "33S", "quadrupole_coupling_size_MHz": 5.81, "highest_NQR_line_MHz": 2.96}, "S3": {"Vzz_1e21_V_per_m2": 8.93, "asymmetry": 0.57, "isotope": "33S", "quadrupole_coupling_size_MHz": 15.0, "highest_NQR_line_MHz": 7.89}}}, "structure": {"cell": {"a": 8.922, "b": 3.893, "c": 11.351, "beta": 89.04}, "sites": [["Bi", "2e", 0.114, 0.25, 0.1417], ["Bi", "2e", 0.6402, 0.25, 0.1425], ["Bi", "2e", 0.6557, 0.25, 0.6092], ["Se", "2e", 0.6222, 0.25, 0.8742], ["S", "2e", 0.1235, 0.25, 0.8714], ["S", "2e", 0.1296, 0.25, 0.3771], ["S", "2e", 0.5877, 0.25, 0.3742]], "relaxed_in": "r²SCAN+rVV10", "starting_structure": "a calculated one from the Alexandria database"}, "ground_state": {"method": "r²SCAN+rVV10", "program": "dft", "energy_above_hull_meV_per_atom": 123, "magnetic_order": "none"}, "notes_on_the_results": {"notes": ["At Bi1, a coarser mesh of k-points changes the gradient by 9%.", "At Bi2, a coarser mesh of k-points changes the gradient by 9%.", "At Bi3, a coarser mesh of k-points changes the gradient by 6%.", "By Löwdin's projections, Bi1's p orbital along the axis of Vzz holds 0.87 electrons, and the two across it 0.76 each on average; Bi2's p orbital along the axis of Vzz holds 0.87 electrons, and the two across it 0.76 each on average; Bi3's p orbital along the axis of Vzz holds 0.71 electrons, and the two across it 0.73 each on average. These counts move charge from anions to cations, so they compare only between sites with like neighbours, and to about 0.03 electron. In our tests an imbalance of under 0.2 electron followed the gradient poorly.", "At Se, S1, S2 and S3, a coarser mesh of k-points may change the gradient by up to a quarter, or by 0.04 × 10²¹ V/m² where it is small.", "Where the asymmetry is near 1, Vzz's sign and axis say little.", "The remaining notes are on the crystal's structure and ground state.", "Started from a learned potential's guess instead, DFT relaxes the crystal into another form, with space group P2_1/m and 26.60 Å³ per atom, which is 33 meV per atom lower, and which the energy above the hull doesn't count.", "Spin–orbit coupling takes the ground state's density of states at the Fermi level from 0.27 to 0.33 per eV per atom."]}, "run_times": {"this_property": ["r²SCAN+rVV10 single point with electric field gradients, 2 runs (14 atoms, 800 eV cutoff): 36 s (216 k-points) and 89 s (480 k-points) on 16 vCPUs (AMD EPYC).", "r²SCAN+rVV10 single point (14 atoms, 216 k-points): 22 s on 16 vCPUs (AMD EPYC).", "Together these used 39 vCPU-minutes."]}}